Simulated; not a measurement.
{"formula": "Mg3Pd3Au2", "space_group": "Pmmm", "property": "Mössbauer parameters", "of": {"nucleus": "197Au"}, "method": {"name": "r²SCAN", "program": "dft", "known_error": "Those of linear gold(I) were 11 to 38% too small, and those of square-planar gold(III) up to 1.9 mm/s off, most of all where the measured one is near zero."}, "notes": ["Spin–orbit coupling is left out, which can move the gradients at and beside Au. In our tests it moved some heavy elements' by next to nothing, and Bi's in Bi₂Se₃ by over half.", "Where the asymmetry is near 1, the signs and Vzz's axis say little.", "The line was fitted to shifts from −1.47 to +2.45 mm/s, so one outside that range may be further off."], "values": {"sites": {"Au": {"isomer_shift_mm_per_s": null, "quadrupole_splitting_mm_per_s": 1.5, "Vzz_1e21_V_per_m2": 12.6, "asymmetry": 0.89, "Vzz_axis": "along a"}}}, "structure": {"cell": {"a": 3.901, "b": 4.106, "c": 8.063}, "sites": [["Mg", "1a", 0, 0, 0], ["Mg", "2r", 0, 0.5, 0.2738], ["Pd", "1c", 0, 0, 0.5], ["Pd", "1f", 0.5, 0.5, 0], ["Pd", "1h", 0.5, 0.5, 0.5], ["Au", "2s", 0.5, 0, 0.2495]], "relaxed_in": "r²SCAN", "starting_structure": "a calculated one from the Alexandria database"}, "ground_state": {"method": "r²SCAN", "program": "dft", "energy_above_hull_meV_per_atom": 11, "magnetic_order": "none"}, "notes_on_the_results": {"notes": ["The parameters are for atoms at rest. Velocities are for the γ ray of 77.3 keV. The splitting has the sign of eQVzz, for the ground level's tabulated quadrupole moment Q of +547 mb (Stone, IAEA, INDC(NDS)-0833, 2021).", "At Au the isomer shift comes out as +3.15 mm/s.", "By Löwdin's projections in the DFT code, Au's d orbitals hold 9.78 electrons, and dxy + dx²−y² − (dxz + dyz)/2 − dz² is −0.01, with z along the axis of Vzz. These counts move charge from anions to cations, so they compare only between sites with like neighbours, and to about 0.03 electron. A positive imbalance makes Vzz more positive, but uneven p orbitals, which aren't counted, often outweigh it.", "The isomer shift is against a source in Pt, from the density at the nucleus by a straight line that is fitted to the measured shifts of 12 sites. It misses those by nearly a fifth of their range, so the shift isn't given as a value."]}, "run_times": {"this_property": ["r²SCAN single point with electric field gradients (8 atoms, 2,940 k-points): 3.4 min on 4 vCPUs (Intel Xeon).", "r²SCAN single point with electric field gradients on a coarser k-mesh as a check (8 atoms, 1,452 k-points): 50 s on 4 vCPUs (Intel Xeon).", "r²SCAN single point (8 atoms, 700 k-points): 39 s on 4 vCPUs (AMD EPYC).", "Together these used 19 vCPU-minutes."]}}